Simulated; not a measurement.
{"subject": "Diffusion of P along the Σ13 (431)[-111] symmetric tilt boundary of Cu (fcc)", "series": ["Solutes and the host's own atoms diffusing along the Σ13 (431)[-111] symmetric tilt boundary of Cu (fcc), in which the moving element changes", "Diffusion of P along grain boundaries of Cu (fcc), in which the boundary changes", "Diffusion of P along the Σ13 (431)[-111] symmetric tilt boundary of metals, in which the host changes"], "method": "Plane-wave PAW r²SCAN, at a cutoff of 450 eV, with no spin–orbit coupling, zero-point energy, tunnelling or entropy. The periodic cell has 204 sites and one defect, 9.8 Å from its images. Its size is fixed, as are the atoms at its second boundary, 12.2 Å away. The perfect crystal's cell has 108 sites, and meshes that are about as dense. A learned potential proposed the defect's forms and the hops between them, some of several atoms at once, within about 4.5 Å of the boundary. An optimiser of ours then relaxed on r²SCAN's forces the forms that might be lowest, and the forms and saddles of the lowest routes, aiming at 0.03 eV/Å, on 4 k-points and with a Gaussian smearing of 0.25 eV. Those runs had no spin. It passed by those of the host's hops that the potential, corrected by the case's DFT results, put about 0.3 eV or more under their route's top. For some lesser hop it found only a path that stays under the route's top, and no saddle. Hops in which atoms pass from site to site in a ring round the cell were left out. Each relaxed hop was traced from end to end, in steps that move no atom by more than about 1 Å, so a short one may have no points but its ends and its top. No frequencies were calculated. Each energy is a single point on 25 k-points, with a search for lower electronic states, extrapolated from a smearing of 0.15 eV. There the program solves a few k-points and interpolates to the rest, and the search's trials take a coarser mesh. The other methods are such single points on r²SCAN's deciding structures, on 25 k-points, scaled to their own volume of Cu: PBEsol (360 eV, lengths × 0.9964) and RPBE (360 eV, lengths × 1.0269). Lengths, charges and moments are r²SCAN's. A route is a chain of hops that carries P on without end, at least partly along the named direction, and its migration barrier is its highest point over that defect's lowest form. A guest and its vacancy or extra atom travel together, within about half the cell's width, so routes on which they part are left out. Each activation energy counts from the lowest state in its own cell, so where the boundary binds the mover it can have a higher one than the crystal and still carry more. An activation energy adds the cost of forming that defect from the lowest state of P in the same cell, with the host's atoms taken from or given to the perfect crystal.", "known_errors": "In random cases without a gap, a second search, twice as hard and on another potential, changed the easiest direction's value by 0.03 eV on average (2% of the mean value), and by over 0.1 eV in 4 of 32, and the other direction's by 0.02 eV on average (1% of the mean value), and by over 0.1 eV in 3 of 32. In tests, mostly of metals' grain boundaries, a new search in a cell of about twice the area changed the easiest direction's value by 0.15 eV on average (8% of the mean value), and by over 0.1 eV in 7 of 12, and the other direction's by 0.13 eV on average (6% of the mean value), and by over 0.1 eV in 3 of 11. One ordered boundary or interface at 0 K isn't a real one, which is more disordered and has many routes.", "lab_check": "This sort missed its lab check, of activation energies in metals. Differences between guests in one metal were off by 0.41 eV, or 148% of their measured size. Differences between metals' self-diffusion were off by 0.50 eV, or 54% of their measured size. Most guests' measurements are of the triple product, which includes segregation, and were compared with the route's top over the guest in the perfect crystal. The median of three of our higher-energy boundaries stood for a polycrystal. Each was taken in its easiest direction, though a real polycrystal needs the harder ones too.", "clean_boundary": {"method": "r²SCAN", "crystal": "fcc", "sigma": 13, "disorientation_deg": 27.8, "energy_J_m2": 0.94, "excess_volume_A": 0.28, "work_of_separation_J_m2": 2.81, "roomiest_hole_radius_A": 1.92, "roomiest_hole_radius_in_the_bulk_A": 1.79, "repeat_in_coincidence_cells": 1, "found_by": "A search of 692 trials on interatomic potentials, ranked by the learned PET-MAD, varied the grains' slide, the boundary's number of atoms and its repeat, at the crystal's composition. r²SCAN relaxed the lowest candidates, and this is the lowest of those that ended soundly, or the simplest that ties with it. Another form lies within 3% of its energy."}, "doubts": ["Some of these results are doubtful; see the notes after them."], "in_the_perfect_crystal": [{"defect": "P on a site", "searched": {"PET-MAD": {"starts": 5, "forms": 1}, "r²SCAN": {"forms": 1}}, "forms": [{"form": "A", "P": {"neighbours_A": {"Cu": [2.53, 2.53, 2.53, 2.53, 2.53, 2.53, 2.53, 2.53, 2.53, 2.53, 2.53, 2.53]}, "next_atom_beyond_those_A": 3.6, "Voronoi_volume_A3": 11.4, "from_the_nearest_Cu_site_A": 0.0, "Bader_charge_e": -0.57}, "over_the_lowest_form_eV": {"r²SCAN": 0.0}}], "lowest_form_over_the_lowest_state_of_P_here_eV": {"r²SCAN": 0.0, "PBEsol": 0.0, "RPBE": 0.0}}, {"defect": "P in place of Cu, with one Cu vacancy", "searched": {"PET-MAD": {"starts": 20, "forms": 5, "paths": 9}, "r²SCAN": {"forms": 1, "paths": 2}}, "forms": [{"form": "A", "P": {"neighbours_A": {"Cu": [2.48, 2.48, 2.48, 2.48, 2.5, 2.53, 2.53, 2.53, 2.53, 2.53, 2.54]}, "next_atom_beyond_those_A": 3.59, "Voronoi_volume_A3": 12.0, "from_the_nearest_Cu_site_A": 0.01, "Bader_charge_e": -0.57}, "emptiest_Cu_site_before_it_was_emptied": {"neighbours_A": {"Cu": [2.53, 2.53, 2.53, 2.53, 2.53, 2.53, 2.53, 2.53, 2.53, 2.53, 2.53, 2.53]}, "next_atom_beyond_those_A": 3.58, "Voronoi_volume_A3": 11.4}, "nearest_atom_to_that_site_now_A": 2.47, "P_to_that_A": 2.52, "over_the_lowest_form_eV": {"r²SCAN": 0.0}}], "lowest_form_over_the_lowest_state_of_P_here_eV": {"r²SCAN": 0.89, "PBEsol": 1.01, "RPBE": 0.78}, "main_hops": [{"hop": 1, "between_forms": ["A", "A"], "atoms_that_move_A": [["P", 2.52]], "P_at_the_top": {"neighbours_A": {"Cu": [2.25, 2.25, 2.26, 2.26]}, "next_atom_beyond_those_A": 2.73, "Voronoi_volume_A3": 14.1, "Bader_charge_e": -0.41}, "top_over_its_two_ends_eV": {"r²SCAN": [0.6, 0.6]}, "top_over_the_lowest_form_eV": {"r²SCAN": 0.6}}, {"hop": 2, "between_forms": ["A", "A"], "atoms_that_move_A": [["Cu", 2.42]], "Cu_at_the_top": {"neighbours_A": {"P": [2.25], "Cu": [2.34, 2.36, 2.37, 2.68, 2.68, 2.79, 2.79]}, "next_atom_beyond_those_A": 3.22, "Voronoi_volume_A3": 14.4, "Bader_charge_e": 0.15}, "top_over_its_two_ends_eV": {"r²SCAN": [0.62, 0.62]}, "top_over_the_lowest_form_eV": {"r²SCAN": 0.62}}], "lowest_route_in_any_direction": {"hops_in_a_repeat": 4, "repeat_A": 2.53, "highest_hop": 2, "migration_barrier_eV": {"r²SCAN": 0.62, "PBEsol": 0.63, "RPBE": 0.51}}}, {"defect": "P as an interstitial, or on a site beside an interstitial Cu atom", "searched": {"PET-MAD": {"starts": 59, "forms": 5, "paths": 168}, "r²SCAN": {"forms": 1, "paths": 1, "further_tops_looked_at": 1}}, "forms": [{"form": "A", "P": {"neighbours_A": {"Cu": [2.06, 2.15, 2.15, 2.15, 2.16, 2.39]}, "next_atom_beyond_those_A": 2.72, "Voronoi_volume_A3": 9.7, "from_the_nearest_Cu_site_A": 1.21, "Bader_charge_e": -0.44}, "host_atoms_well_off_their_sites": 1, "over_the_lowest_form_eV": {"r²SCAN": 0.0}}], "lowest_form_over_the_lowest_state_of_P_here_eV": {"r²SCAN": 2.29, "PBEsol": 2.41, "RPBE": 1.87}, "main_hops": [{"hop": 1, "between_forms": ["A", "A"], "atoms_that_move_A": [["P", 1.71], ["Cu", 1.21]], "P_at_the_top": {"neighbours_A": {"Cu": [2.02, 2.02, 2.27, 2.27, 2.28, 2.28]}, "next_atom_beyond_those_A": 2.79, "Voronoi_volume_A3": 9.8, "Bader_charge_e": -0.4}, "top_over_its_two_ends_eV": {"r²SCAN": [0.63, 0.63]}, "top_over_the_lowest_form_eV": {"r²SCAN": 0.63}}], "lowest_route_in_any_direction": {"hops_in_a_repeat": 2, "repeat_A": 2.53, "highest_hop": 1, "migration_barrier_eV": {"r²SCAN": 0.63, "PBEsol": 0.64, "RPBE": 0.55}}}], "at_the_boundary": [{"defect": "P on a site", "searched": {"PET-MAD": {"starts": 30, "forms": 14}, "r²SCAN": {"forms": 1}}, "forms": [{"form": "A", "P": {"height_A": 0.0, "neighbours_A": {"Cu": [2.22, 2.23, 2.35, 2.35, 2.4, 2.41, 2.49, 2.49, 2.5]}, "next_atom_beyond_those_A": 3.24, "Voronoi_volume_A3": 10.9, "from_the_nearest_Cu_site_A": 0.08, "Bader_charge_e": -0.57}, "over_the_lowest_form_eV": {"r²SCAN": 0.0}}], "lowest_form_over_the_lowest_state_of_P_here_eV": {"r²SCAN": 0.0, "PBEsol": 0.0, "RPBE": 0.0}}, {"defect": "P in place of Cu, with one Cu vacancy", "searched": {"PET-MAD": {"starts": 292, "forms": 237, "paths": 356}, "r²SCAN": {"forms": 18, "paths": 17, "further_tops_looked_at": 1}}, "forms": [{"form": "A", "P": {"height_A": 0.0, "neighbours_A": {"Cu": [2.22, 2.22, 2.35, 2.36, 2.4, 2.42, 2.48, 2.49, 2.5]}, "next_atom_beyond_those_A": 3.24, "Voronoi_volume_A3": 10.8, "from_the_nearest_Cu_site_A": 0.07, "Bader_charge_e": -0.57}, "emptiest_Cu_site_before_it_was_emptied": {"height_A": 0.0, "neighbours_A": {"Cu": [2.29, 2.29, 2.42, 2.42, 2.43, 2.47, 2.49, 2.5, 2.5]}, "next_atom_beyond_those_A": 3.2, "Voronoi_volume_A3": 11.4}, "nearest_atom_to_that_site_now_A": 1.85, "P_to_that_A": 5.59, "over_the_lowest_form_eV": {"r²SCAN": 0.0}}, {"form": "B", "P": {"height_A": 0.0, "neighbours_A": {"Cu": [2.22, 2.22, 2.35, 2.35, 2.41, 2.42, 2.49, 2.49, 2.5]}, "next_atom_beyond_those_A": 3.25, "Voronoi_volume_A3": 10.9, "from_the_nearest_Cu_site_A": 0.07, "Bader_charge_e": -0.57}, "emptiest_Cu_site_before_it_was_emptied": {"height_A": 0.0, "neighbours_A": {"Cu": [2.29, 2.29, 2.42, 2.42, 2.43, 2.47, 2.49, 2.5, 2.5]}, "next_atom_beyond_those_A": 3.2, "Voronoi_volume_A3": 11.4}, "nearest_atom_to_that_site_now_A": 1.83, "P_to_that_A": 5.72, "over_the_lowest_form_eV": {"r²SCAN": 0.02}}, {"form": "C", "P": {"height_A": 1.2, "neighbours_A": {"Cu": [2.15, 2.22, 2.26, 2.3, 2.34, 2.39, 2.39, 2.42]}, "next_atom_beyond_those_A": 3.01, "Voronoi_volume_A3": 10.5, "from_the_nearest_Cu_site_A": 1.24, "Bader_charge_e": -0.54}, "emptiest_Cu_site_before_it_was_emptied": {"height_A": 0.0, "neighbours_A": {"Cu": [2.29, 2.29, 2.42, 2.42, 2.43, 2.47, 2.49, 2.5, 2.5]}, "next_atom_beyond_those_A": 3.2, "Voronoi_volume_A3": 11.4}, "nearest_atom_to_that_site_now_A": 1.98, "P_to_that_A": 2.64, "host_atoms_well_off_their_sites": 1, "over_the_lowest_form_eV": {"r²SCAN": 0.52}}, {"form": "D", "P": {"height_A": 0.23, "neighbours_A": {"Cu": [2.3, 2.33, 2.35, 2.35, 2.45, 2.45, 2.49, 2.6]}, "next_atom_beyond_those_A": 3.04, "Voronoi_volume_A3": 13.1, "from_the_nearest_Cu_site_A": 0.23, "Bader_charge_e": -0.52}, "emptiest_Cu_site_before_it_was_emptied": {"height_A": 2.21, "neighbours_A": {"Cu": [2.29, 2.42, 2.43, 2.46, 2.48, 2.49, 2.5, 2.51, 2.56, 2.74, 2.89]}, "next_atom_beyond_those_A": 3.26, "Voronoi_volume_A3": 11.7}, "nearest_atom_to_that_site_now_A": 2.06, "P_to_that_A": 2.06, "over_the_lowest_form_eV": {"r²SCAN": 0.58}}, {"form": "E", "P": {"height_A": 1.14, "neighbours_A": {"Cu": [2.34, 2.36, 2.38, 2.41, 2.42, 2.53, 2.53, 2.62, 2.73, 2.81, 2.84]}, "next_atom_beyond_those_A": 3.21, "Voronoi_volume_A3": 11.8, "from_the_nearest_Cu_site_A": 0.34, "Bader_charge_e": -0.55}, "emptiest_Cu_site_before_it_was_emptied": {"height_A": 0.0, "neighbours_A": {"Cu": [2.29, 2.29, 2.42, 2.42, 2.43, 2.47, 2.49, 2.5, 2.5]}, "next_atom_beyond_those_A": 3.2, "Voronoi_volume_A3": 11.4}, "nearest_atom_to_that_site_now_A": 1.9, "P_to_that_A": 3.7, "over_the_lowest_form_eV": {"r²SCAN": 0.7}}, {"form": "F", "P": {"height_A": 0.02, "neighbours_A": {"Cu": [2.21, 2.23, 2.35, 2.35, 2.35, 2.42, 2.46, 2.52, 2.54]}, "next_atom_beyond_those_A": 3.19, "Voronoi_volume_A3": 10.8, "from_the_nearest_Cu_site_A": 0.1, "Bader_charge_e": -0.58}, "emptiest_Cu_site_before_it_was_emptied": {"height_A": 2.39, "neighbours_A": {"Cu": [2.46, 2.46, 2.5, 2.5, 2.51, 2.53, 2.54, 2.57, 2.57, 2.58, 2.59]}, "next_atom_beyond_those_A": 3.11, "Voronoi_volume_A3": 11.9}, "nearest_atom_to_that_site_now_A": 2.39, "P_to_that_A": 3.13, "over_the_lowest_form_eV": {"r²SCAN": 0.81}}, {"form": "G", "P": {"height_A": 1.14, "neighbours_A": {"Cu": [2.13, 2.22, 2.28, 2.3, 2.36, 2.49, 2.58, 2.6]}, "next_atom_beyond_those_A": 3.26, "Voronoi_volume_A3": 12.0, "from_the_nearest_Cu_site_A": 1.21, "Bader_charge_e": -0.51}, "emptiest_Cu_site_before_it_was_emptied": {"height_A": 0.0, "neighbours_A": {"Cu": [2.29, 2.29, 2.42, 2.42, 2.43, 2.47, 2.49, 2.5, 2.5]}, "next_atom_beyond_those_A": 3.2, "Voronoi_volume_A3": 11.4}, "nearest_atom_to_that_site_now_A": 2.1, "P_to_that_A": 2.37, "host_atoms_well_off_their_sites": 1, "over_the_lowest_form_eV": {"r²SCAN": 1.18}}], "lowest_form_over_the_lowest_state_of_P_here_eV": {"r²SCAN": 0.14, "PBEsol": 0.17, "RPBE": 0.11}, "main_hops": [{"hop": 1, "between_forms": ["C", "A"], "atoms_that_move_A": [["P", 2.69], ["Cu", 0.92]], "P_at_the_top": {"height_A": 0.8, "neighbours_A": {"Cu": [2.13, 2.14, 2.31, 2.34, 2.39, 2.56]}, "next_atom_beyond_those_A": 2.71, "Voronoi_volume_A3": 11.7, "Bader_charge_e": -0.48}, "top_over_its_two_ends_eV": {"r²SCAN": [0.45, 0.97]}, "top_over_the_lowest_form_eV": {"r²SCAN": 0.97}}, {"hop": 2, "between_forms": ["one that isn't listed", "C"], "atoms_that_move_A": [["Cu", 2.35]], "Cu_at_the_top": {"height_A": 0.4, "neighbours_A": {"P": [2.17], "Cu": [2.24, 2.38, 2.39, 2.51, 2.6, 2.61]}, "next_atom_beyond_those_A": 3.06, "Voronoi_volume_A3": 13.0, "Bader_charge_e": 0.07}, "top_over_the_lowest_form_eV": {"r²SCAN": 1.09}}, {"hop": 3, "between_forms": ["one that isn't listed", "F"], "atoms_that_move_A": [["Cu", 2.34]], "Cu_at_the_top": {"height_A": 1.6, "neighbours_A": {"Cu": [2.32, 2.36, 2.42, 2.5, 2.55, 2.59, 2.65]}, "next_atom_beyond_those_A": 2.93, "Voronoi_volume_A3": 14.2, "Bader_charge_e": 0.04}, "top_over_the_lowest_form_eV": {"r²SCAN": 1.1}}, {"hop": 4, "between_forms": ["one that isn't listed", "one that isn't listed"], "atoms_that_move_A": [["Cu", 2.19], ["Cu", 1.17], ["Cu", 0.99]], "Cu_at_the_top": {"height_A": 0.56, "neighbours_A": {"Cu": [2.24, 2.33, 2.47, 2.61, 2.63, 2.68], "P": [2.24]}, "next_atom_beyond_those_A": 2.86, "Voronoi_volume_A3": 12.9, "Bader_charge_e": 0.08}, "top_over_the_lowest_form_eV": {"r²SCAN": 1.16}}, {"hop": 5, "between_forms": ["D", "F"], "atoms_that_move_A": [["Cu", 2.45]], "Cu_at_the_top": {"height_A": 2.12, "neighbours_A": {"P": [2.24], "Cu": [2.3, 2.41, 2.53, 2.67, 2.68, 2.76]}, "next_atom_beyond_those_A": 2.88, "Voronoi_volume_A3": 14.5, "Bader_charge_e": 0.16}, "top_over_its_two_ends_eV": {"r²SCAN": [0.57, 0.35]}, "top_over_the_lowest_form_eV": {"r²SCAN": 1.16}}, {"hop": 6, "between_forms": ["E", "one that isn't listed"], "atoms_that_move_A": [["Cu", 2.03], ["Cu", 1.82], ["Cu", 1.38], ["Cu", 1.07]], "Cu_at_the_top": {"height_A": 2.23, "neighbours_A": {"Cu": [2.35, 2.38, 2.44, 2.46, 2.57, 2.6, 2.62, 2.72], "P": [2.85]}, "next_atom_beyond_those_A": 3.05, "Voronoi_volume_A3": 13.3, "Bader_charge_e": 0.05}, "top_over_the_lowest_form_eV": {"r²SCAN": 1.2}}, {"hop": 7, "between_forms": ["E", "G"], "atoms_that_move_A": [["P", 2.02]], "P_at_the_top": {"height_A": 1.18, "neighbours_A": {"Cu": [2.17, 2.17, 2.28, 2.28, 2.35, 2.62, 2.7]}, "next_atom_beyond_those_A": 3.08, "Voronoi_volume_A3": 12.7, "Bader_charge_e": -0.49}, "top_over_its_two_ends_eV": {"r²SCAN": [0.54, 0.06]}, "top_over_the_lowest_form_eV": {"r²SCAN": 1.23}}, {"hop": 8, "between_forms": ["G", "one that isn't listed"], "atoms_that_move_A": [["Cu", 2.11]], "Cu_at_the_top": {"height_A": 0.42, "neighbours_A": {"Cu": [2.29, 2.34, 2.35, 2.4, 2.52, 2.56, 2.62, 2.67]}, "next_atom_beyond_those_A": 2.93, "Voronoi_volume_A3": 13.4, "Bader_charge_e": 0.01}, "top_over_the_lowest_form_eV": {"r²SCAN": 1.24}}], "lowest_route_along_[-111]": {"hops_in_a_repeat": 9, "repeat_A": {"[-111]": 6.19, "[2-57]": 0.0}, "highest_hop": 5, "migration_barrier_eV": {"r²SCAN": 1.16, "PBEsol": 1.22, "RPBE": 1.02}}, "lowest_route_along_[2-57]": {"hops_in_a_repeat": 11, "repeat_A": {"[-111]": 2.06, "[2-57]": 5.26}, "highest_hop": 8, "migration_barrier_eV": {"r²SCAN": 1.24, "PBEsol": 1.4, "RPBE": 1.1}}}, {"defect": "P as an interstitial, or on a site beside an interstitial Cu atom", "searched": {"PET-MAD": {"starts": 209, "forms": 50, "paths": 397}, "r²SCAN": {"forms": 12, "paths": 13, "further_tops_looked_at": 8}}, "forms": [{"form": "A", "P": {"height_A": 0.0, "neighbours_A": {"Cu": [2.23, 2.23, 2.35, 2.35, 2.42, 2.43, 2.47, 2.47, 2.5]}, "next_atom_beyond_those_A": 3.26, "Voronoi_volume_A3": 10.9, "from_the_nearest_Cu_site_A": 0.08, "Bader_charge_e": -0.58}, "Cu_atom_farthest_off_a_site": {"height_A": 1.11, "neighbours_A": {"Cu": [2.23, 2.31, 2.39, 2.41, 2.43, 2.45, 2.52, 2.53, 2.55, 2.74]}, "next_atom_beyond_those_A": 3.27, "Voronoi_volume_A3": 11.4, "from_the_nearest_Cu_site_A": 1.16}, "P_to_that_A": 4.48, "host_atoms_well_off_their_sites": 2, "over_the_lowest_form_eV": {"r²SCAN": 0.0}}, {"form": "B", "P": {"height_A": 0.0, "neighbours_A": {"Cu": [2.23, 2.23, 2.34, 2.34, 2.42, 2.42, 2.48, 2.48, 2.5]}, "next_atom_beyond_those_A": 3.28, "Voronoi_volume_A3": 10.9, "from_the_nearest_Cu_site_A": 0.06, "Bader_charge_e": -0.57}, "Cu_atom_farthest_off_a_site": {"height_A": 1.11, "neighbours_A": {"Cu": [2.23, 2.31, 2.38, 2.41, 2.44, 2.44, 2.52, 2.53, 2.58, 2.75]}, "next_atom_beyond_those_A": 3.26, "Voronoi_volume_A3": 11.3, "from_the_nearest_Cu_site_A": 1.15}, "P_to_that_A": 4.42, "host_atoms_well_off_their_sites": 2, "over_the_lowest_form_eV": {"r²SCAN": 0.05}}, {"form": "C", "P": {"height_A": 1.21, "neighbours_A": {"Cu": [2.31, 2.34, 2.37, 2.46, 2.49, 2.51, 2.54, 2.57, 2.58, 2.59, 2.59]}, "next_atom_beyond_those_A": 3.42, "Voronoi_volume_A3": 11.2, "from_the_nearest_Cu_site_A": 0.1, "Bader_charge_e": -0.56}, "Cu_atom_farthest_off_a_site": {"height_A": 1.13, "neighbours_A": {"Cu": [2.24, 2.32, 2.38, 2.43, 2.45, 2.47, 2.51, 2.54], "P": [2.49]}, "next_atom_beyond_those_A": 2.84, "Voronoi_volume_A3": 11.4, "from_the_nearest_Cu_site_A": 1.17}, "P_to_that_A": 2.49, "host_atoms_well_off_their_sites": 2, "over_the_lowest_form_eV": {"r²SCAN": 0.57}}, {"form": "D", "P": {"height_A": 1.52, "neighbours_A": {"Cu": [2.33, 2.33, 2.39, 2.42, 2.47, 2.51, 2.55, 2.59, 2.63, 2.66, 2.68]}, "next_atom_beyond_those_A": 3.03, "Voronoi_volume_A3": 11.4, "from_the_nearest_Cu_site_A": 0.25, "Bader_charge_e": -0.55}, "Cu_atom_farthest_off_a_site": {"height_A": 1.13, "neighbours_A": {"Cu": [2.24, 2.31, 2.38, 2.43, 2.44, 2.45, 2.5, 2.51, 2.54, 2.78]}, "next_atom_beyond_those_A": 3.24, "Voronoi_volume_A3": 11.4, "from_the_nearest_Cu_site_A": 1.17}, "P_to_that_A": 3.62, "host_atoms_well_off_their_sites": 2, "over_the_lowest_form_eV": {"r²SCAN": 0.69}}, {"form": "E", "P": {"height_A": 0.4, "neighbours_A": {"Cu": [2.28, 2.3, 2.33, 2.33, 2.36, 2.45, 2.5, 2.51, 2.77]}, "next_atom_beyond_those_A": 3.22, "Voronoi_volume_A3": 12.2, "from_the_nearest_Cu_site_A": 1.34, "Bader_charge_e": -0.51}, "host_atoms_well_off_their_sites": 2, "over_the_lowest_form_eV": {"r²SCAN": 0.82}}], "lowest_form_over_the_lowest_state_of_P_here_eV": {"r²SCAN": 0.08, "PBEsol": 0.11, "RPBE": 0.1}, "main_hops": [{"hop": 1, "between_forms": ["A", "E"], "atoms_that_move_A": [["P", 2.37], ["Cu", 2.33], ["Cu", 2.19]], "P_at_the_top": {"height_A": 0.14, "neighbours_A": {"Cu": [2.18, 2.21, 2.3, 2.31, 2.38, 2.39, 2.42, 2.44, 2.68]}, "next_atom_beyond_those_A": 3.08, "Voronoi_volume_A3": 10.6, "Bader_charge_e": -0.53}, "top_over_its_two_ends_eV": {"r²SCAN": [1.21, 0.38]}, "top_over_the_lowest_form_eV": {"r²SCAN": 1.21}}, {"hop": 2, "between_forms": ["one that isn't listed", "D"], "atoms_that_move_A": [["P", 2.34], ["Cu", 1.93], ["Cu", 1.58]], "P_at_the_top": {"height_A": 1.93, "neighbours_A": {"Cu": [2.2, 2.27, 2.3, 2.32, 2.39, 2.49, 2.49, 2.69]}, "next_atom_beyond_those_A": 2.87, "Voronoi_volume_A3": 12.0, "Bader_charge_e": -0.5}, "top_over_the_lowest_form_eV": {"r²SCAN": 1.3}}, {"hop": 3, "between_forms": ["C", "D"], "atoms_that_move_A": [["P", 2.51], ["Cu", 2.31], ["Cu", 2.13], ["Cu", 1.16], ["Cu", 1.08]], "P_at_the_top": {"height_A": 1.99, "neighbours_A": {"Cu": [2.2, 2.2, 2.22, 2.24, 2.27, 2.29, 2.34]}, "next_atom_beyond_those_A": 2.7, "Voronoi_volume_A3": 10.3, "Bader_charge_e": -0.51}, "top_over_its_two_ends_eV": {"r²SCAN": [0.8, 0.68]}, "top_over_the_lowest_form_eV": {"r²SCAN": 1.37}}], "lowest_route_along_[-111]": {"hops_in_a_repeat": 6, "repeat_A": {"[-111]": 6.19, "[2-57]": 0.0}, "highest_hop": 1, "migration_barrier_eV": {"r²SCAN": 1.21, "PBEsol": 1.24, "RPBE": 1.02}}, "lowest_route_along_[2-57]": {"hops_in_a_repeat": 6, "repeat_A": {"[-111]": 4.13, "[2-57]": 5.26}, "highest_hop": 3, "migration_barrier_eV": {"r²SCAN": 1.37, "PBEsol": 1.41, "RPBE": 1.15}}}], "result": {"in the perfect crystal": {"carried_in_r²SCAN_by": "P in place of Cu, with one Cu vacancy", "activation_energy_eV": {"r²SCAN": 1.5, "PBEsol": 1.64, "RPBE": 1.29}}, "along [-111]": {"carried_in_r²SCAN_by": "P as an interstitial, or on a site beside an interstitial Cu atom", "activation_energy_eV": {"r²SCAN": 1.29, "PBEsol": 1.35, "RPBE": 1.13}}, "along [2-57]": {"carried_in_r²SCAN_by": "P in place of Cu, with one Cu vacancy", "activation_energy_eV": {"r²SCAN": 1.38, "PBEsol": 1.52, "RPBE": 1.21}}, "segregation_energy_eV_negative_if_bound": {"r²SCAN": -0.87, "PBEsol": -0.83, "RPBE": -0.77}, "easiest_top_over_the_lowest_state_in_the_perfect_crystal_eV": {"r²SCAN": 0.42, "PBEsol": 0.52, "RPBE": 0.35}, "easiest_direction_less_the_perfect_crystal_eV": {"r²SCAN": -0.21, "PBEsol": -0.29, "RPBE": -0.17}, "agreement": "The methods agree on the sign. In r²SCAN, PBEsol and RPBE the activation energy is lower along the boundary. They span 0.12 eV, or 41% of the largest.", "with_the_segregation_energy_counted": {"about": "That difference plus the segregation energy is the change in the activation energy of the flux of P, while it's dilute and in equilibrium with the perfect crystal. A strongly bound one soon fills its sites, and then gains less.", "easiest_direction_less_the_perfect_crystal_eV": {"r²SCAN": -1.08, "PBEsol": -1.12, "RPBE": -0.94}, "agreement": "The methods agree on the sign. In r²SCAN, PBEsol and RPBE that flux has a lower activation energy along the boundary. They span 0.18 eV, or 16% of the largest."}, "log10_rates": {"about": "The common logarithm of (kT/h) exp(−E/kT), per second, with that activation energy as E. The prefactor is assumed, and entropies and correlation are left out, so it may be off by a few powers of ten.", "at_100_C": {"easiest direction": {"r²SCAN": -4.5, "PBEsol": -5.3, "RPBE": -2.4, "spread": 2.9}, "perfect crystal": {"r²SCAN": -7.4, "PBEsol": -9.3, "RPBE": -4.5, "spread": 4.8}}, "at_400_C": {"easiest direction": {"r²SCAN": 3.5, "PBEsol": 3.0, "RPBE": 4.7, "spread": 1.7}, "perfect crystal": {"r²SCAN": 1.9, "PBEsol": 0.9, "RPBE": 3.5, "spread": 2.6}}}}, "structures": {"of": "P as an interstitial, or on a site beside an interstitial Cu atom, at the boundary, relaxed in r²SCAN", "cell_A": [[8.2576, 5.2632, 0.0], [-2.0644, 10.5264, 0.0], [0.0, 0.0, 24.3957]], "boundary_at_z_A": 12.2, "symbols": "Cu Cu Cu Cu Cu Cu Cu Cu Cu Cu Cu Cu Cu Cu Cu Cu Cu Cu Cu Cu Cu Cu Cu Cu Cu Cu Cu Cu Cu Cu Cu Cu Cu Cu Cu Cu Cu Cu Cu Cu Cu Cu Cu Cu Cu Cu Cu Cu Cu Cu Cu Cu Cu Cu Cu Cu Cu Cu Cu Cu Cu Cu Cu Cu Cu Cu Cu Cu Cu Cu Cu Cu Cu Cu Cu Cu Cu Cu Cu Cu Cu Cu Cu Cu Cu Cu Cu Cu Cu Cu Cu Cu Cu Cu Cu Cu Cu Cu Cu Cu Cu Cu Cu Cu Cu Cu Cu Cu Cu Cu Cu Cu Cu Cu Cu Cu Cu Cu Cu Cu Cu Cu Cu Cu Cu Cu Cu Cu Cu Cu Cu Cu Cu Cu Cu Cu Cu Cu Cu Cu Cu Cu Cu Cu Cu Cu Cu Cu Cu Cu Cu Cu Cu Cu Cu Cu Cu Cu Cu Cu Cu Cu Cu Cu Cu Cu Cu Cu Cu Cu Cu Cu Cu Cu Cu Cu Cu Cu Cu Cu Cu Cu Cu Cu Cu Cu Cu Cu Cu Cu Cu Cu Cu Cu Cu Cu Cu Cu Cu Cu Cu Cu Cu Cu P", "lowest_form_A": [[6.18, 1.46, 0.0], [4.1, 2.84, 0.0], [1.8, 4.2, 0.0], [1.98, 0.0, 0.0], [4.14, 0.5, 1.17], [2.09, 2.03, 1.32], [6.15, 3.35, 1.59], [6.15, 3.35, 22.8], [2.09, 2.03, 23.08], [4.14, 0.5, 23.23], [8.25, 6.72, 0.0], [6.16, 8.1, 0.0], [3.86, 9.46, 0.0], [4.05, 5.27, 0.0], [6.21, 5.77, 1.17], [4.15, 7.3, 1.32], [8.21, 8.61, 1.59], [8.21, 8.61, 22.8], [4.15, 7.3, 23.08], [6.21, 5.77, 23.23], [10.31, 11.99, 0.0], [8.23, 13.37, 0.0], [5.92, 14.73, 0.0], [6.11, 10.53, 0.0], [8.27, 11.03, 1.17], [6.22, 12.56, 1.32], [10.28, 13.88, 1.59], [10.28, 13.88, 22.8], [6.22, 12.56, 23.08], [8.27, 11.03, 23.23], [6.2, 9.96, 22.2], [8.31, 6.16, 22.01], [6.21, 7.6, 21.65], [4.1, 9.03, 21.35], [8.28, 10.4, 20.9], [4.15, 6.6, 20.6], [8.26, 7.98, 20.28], [6.19, 9.4, 19.86], [8.28, 5.56, 19.55], [6.21, 6.98, 19.18], [4.13, 8.42, 18.87], [8.26, 9.79, 18.51], [4.14, 5.99, 18.15], [8.28, 7.36, 17.8], [6.2, 8.8, 17.45], [4.13, 10.24, 17.1], [6.23, 6.38, 16.73], [4.15, 7.83, 16.42], [8.26, 9.15, 16.07], [4.12, 5.39, 15.73], [8.33, 6.76, 15.26], [6.21, 8.19, 15.0], [4.09, 9.65, 14.63], [6.24, 5.84, 14.33], [4.17, 7.25, 13.94], [8.23, 8.52, 13.51], [6.14, 9.96, 13.37], [8.2, 10.62, 12.2], [4.12, 9.04, 12.2], [6.19, 7.6, 12.19], [8.49, 6.33, 12.18], [6.14, 9.97, 11.03], [8.24, 8.53, 10.88], [4.17, 7.25, 10.45], [6.24, 5.84, 10.07], [4.09, 9.66, 9.76], [6.22, 8.19, 9.4], [8.33, 6.76, 9.13], [4.12, 5.39, 8.67], [8.26, 9.15, 8.33], [4.16, 7.83, 7.98], [6.23, 6.38, 7.67], [4.13, 10.24, 7.3], [6.2, 8.8, 6.95], [8.28, 7.36, 6.6], [4.14, 5.99, 6.25], [8.26, 9.79, 5.89], [4.13, 8.42, 5.52], [6.21, 6.98, 5.21], [8.28, 5.56, 4.85], [6.19, 9.4, 4.54], [8.26, 7.98, 4.11], [4.15, 6.6, 3.79], [8.28, 10.4, 3.49], [4.1, 9.03, 3.05], [6.21, 7.6, 2.75], [8.31, 6.16, 2.38], [6.2, 9.96, 2.2], [8.26, 15.22, 22.19], [10.38, 11.42, 22.02], [8.27, 12.86, 21.66], [6.16, 14.28, 21.33], [10.34, 15.68, 20.9], [6.21, 11.86, 20.61], [10.33, 13.26, 20.31], [8.25, 14.65, 19.85], [10.34, 10.82, 19.57], [8.27, 12.24, 19.22], [6.19, 13.66, 18.84], [10.33, 15.08, 18.5], [6.2, 11.24, 18.16], [10.34, 12.67, 17.88], [8.26, 14.05, 17.42], [6.2, 15.47, 17.07], [8.26, 11.63, 16.83], [6.2, 13.03, 16.35], [10.32, 14.49, 16.06], [6.17, 10.62, 15.74], [10.33, 12.08, 15.54], [8.27, 13.41, 14.96], [6.19, 14.84, 14.64], [8.23, 11.0, 14.5], [6.27, 12.39, 13.75], [10.32, 13.85, 13.61], [8.23, 15.3, 13.37], [10.39, 15.8, 12.2], [6.21, 14.34, 12.2], [8.36, 13.02, 12.19], [10.3, 11.46, 13.31], [8.24, 15.3, 11.02], [10.32, 13.86, 10.78], [6.27, 12.4, 10.64], [8.23, 11.01, 9.9], [6.19, 14.84, 9.76], [8.27, 13.42, 9.44], [10.31, 11.46, 11.09], [6.17, 10.62, 8.65], [10.32, 14.49, 8.33], [6.21, 13.04, 8.05], [8.26, 11.63, 7.56], [6.2, 15.47, 7.32], [8.26, 14.05, 6.97], [10.34, 12.67, 6.51], [6.2, 11.24, 6.23], [10.33, 15.08, 5.9], [6.2, 13.66, 5.56], [8.27, 12.24, 5.17], [10.34, 10.83, 4.82], [8.26, 14.65, 4.55], [10.33, 13.26, 4.08], [6.22, 11.87, 3.78], [10.34, 15.68, 3.5], [6.16, 14.28, 3.06], [8.27, 12.86, 2.73], [10.38, 11.42, 2.37], [8.26, 15.23, 2.21], [4.14, 4.7, 22.19], [6.24, 0.91, 22.01], [4.14, 2.34, 21.65], [2.04, 3.75, 21.34], [6.22, 5.15, 20.88], [2.09, 1.33, 20.6], [6.2, 2.74, 20.27], [4.13, 4.14, 19.84], [6.21, 0.32, 19.56], [4.15, 1.73, 19.19], [2.06, 3.12, 18.86], [6.2, 4.55, 18.46], [2.08, 0.69, 18.15], [6.21, 2.14, 17.78], [4.13, 3.54, 17.42], [2.06, 4.93, 17.14], [4.16, 1.13, 16.78], [2.08, 2.48, 16.39], [6.19, 3.94, 16.0], [2.07, 0.1, 15.72], [6.25, 1.52, 15.27], [4.13, 2.92, 14.97], [2.05, 4.26, 14.72], [4.13, 0.57, 14.42], [2.11, 1.92, 13.75], [6.18, 3.23, 13.52], [4.14, 4.78, 13.38], [2.05, 3.9, 12.2], [4.13, 2.44, 12.19], [6.46, 1.05, 12.19], [4.13, 4.78, 11.02], [6.18, 3.23, 10.88], [2.11, 1.93, 10.64], [4.14, 0.58, 9.98], [2.05, 4.27, 9.68], [4.13, 2.92, 9.43], [6.25, 1.53, 9.13], [2.07, 0.1, 8.68], [6.19, 3.94, 8.4], [2.09, 2.49, 8.01], [4.16, 1.13, 7.62], [2.06, 4.93, 7.26], [4.13, 3.55, 6.98], [6.22, 2.14, 6.62], [2.08, 0.7, 6.24], [6.2, 4.55, 5.94], [2.06, 3.12, 5.54], [4.15, 1.73, 5.2], [6.21, 0.32, 4.84], [4.13, 4.14, 4.56], [6.2, 2.74, 4.13], [2.09, 1.33, 3.79], [6.22, 5.15, 3.51], [2.04, 3.75, 3.06], [4.14, 2.34, 2.75], [6.25, 0.91, 2.38], [4.14, 4.7, 2.21], [10.34, 12.08, 8.86], [6.27, 5.18, 12.2]], "top_of_the_easiest_route_A": [[6.18, 1.46, 0.0], [4.1, 2.84, 0.0], [1.8, 4.2, 0.0], [1.98, 0.0, 0.0], [4.14, 0.5, 1.17], [2.09, 2.03, 1.32], [6.15, 3.35, 1.59], [6.15, 3.35, 22.8], [2.09, 2.03, 23.08], [4.14, 0.5, 23.23], [8.25, 6.72, 0.0], [6.16, 8.1, 0.0], [3.86, 9.46, 0.0], [4.05, 5.27, 0.0], [6.21, 5.77, 1.17], [4.15, 7.3, 1.32], [8.21, 8.61, 1.59], [8.21, 8.61, 22.8], [4.15, 7.3, 23.08], [6.21, 5.77, 23.23], [10.31, 11.99, 0.0], [8.23, 13.37, 0.0], [5.92, 14.73, 0.0], [6.11, 10.53, 0.0], [8.27, 11.03, 1.17], [6.22, 12.56, 1.32], [10.28, 13.88, 1.59], [10.28, 13.88, 22.8], [6.22, 12.56, 23.08], [8.27, 11.03, 23.23], [6.21, 9.97, 22.19], [8.32, 6.17, 22.02], [6.22, 7.61, 21.65], [4.11, 9.05, 21.37], [8.29, 10.42, 20.91], [4.17, 6.62, 20.61], [8.28, 7.99, 20.28], [6.21, 9.42, 19.86], [8.3, 5.58, 19.55], [6.24, 7.0, 19.17], [4.16, 8.44, 18.91], [8.3, 9.81, 18.52], [4.18, 6.0, 18.16], [8.3, 7.38, 17.79], [6.24, 8.83, 17.47], [4.18, 10.28, 17.12], [6.26, 6.39, 16.69], [4.2, 7.86, 16.5], [8.31, 9.18, 16.09], [4.18, 5.39, 15.75], [8.37, 6.78, 15.27], [6.29, 8.22, 15.03], [4.16, 9.7, 14.67], [6.38, 5.85, 14.15], [4.24, 7.28, 14.17], [8.3, 8.57, 13.57], [6.22, 10.03, 13.41], [8.26, 10.62, 12.2], [4.14, 9.02, 12.2], [6.3, 7.73, 12.3], [8.55, 6.36, 12.38], [6.14, 10.04, 11.05], [8.26, 8.5, 10.93], [5.03, 6.7, 10.07], [6.42, 5.33, 11.66], [4.12, 9.56, 9.75], [6.36, 8.38, 9.34], [8.25, 6.73, 9.22], [3.99, 5.23, 8.58], [8.3, 9.16, 8.27], [4.14, 7.77, 7.98], [6.17, 6.36, 7.8], [4.11, 10.2, 7.29], [6.17, 8.8, 6.94], [8.22, 7.33, 6.63], [4.12, 5.96, 6.24], [8.22, 9.77, 5.86], [4.11, 8.4, 5.52], [6.18, 6.96, 5.24], [8.25, 5.54, 4.86], [6.16, 9.38, 4.53], [8.24, 7.96, 4.12], [4.14, 6.59, 3.79], [8.26, 10.39, 3.48], [4.09, 9.02, 3.04], [6.2, 7.59, 2.76], [8.3, 6.15, 2.38], [6.18, 9.95, 2.2], [8.27, 15.24, 22.19], [10.38, 11.42, 22.03], [8.28, 12.87, 21.67], [6.18, 14.3, 21.34], [10.36, 15.7, 20.89], [6.23, 11.88, 20.62], [10.35, 13.28, 20.33], [8.28, 14.67, 19.85], [10.37, 10.84, 19.59], [8.3, 12.26, 19.24], [6.22, 13.68, 18.85], [10.37, 15.1, 18.5], [6.23, 11.27, 18.18], [10.37, 12.68, 17.91], [8.3, 14.07, 17.44], [6.24, 15.5, 17.08], [8.3, 11.65, 16.85], [6.25, 13.08, 16.36], [10.38, 14.51, 16.08], [6.24, 10.67, 15.76], [10.38, 12.09, 15.56], [8.32, 13.45, 14.98], [6.24, 14.89, 14.62], [8.3, 11.05, 14.5], [6.34, 12.46, 13.79], [10.36, 13.9, 13.68], [8.3, 15.32, 13.37], [10.4, 15.76, 12.14], [6.25, 14.36, 12.22], [8.41, 13.02, 12.23], [10.34, 11.5, 13.29], [8.22, 15.25, 11.02], [10.33, 13.79, 10.74], [6.29, 12.42, 10.67], [8.25, 10.98, 9.9], [6.08, 14.86, 9.85], [8.25, 13.4, 9.43], [10.39, 11.39, 11.02], [6.17, 10.69, 8.65], [10.3, 14.42, 8.3], [6.17, 13.08, 8.07], [8.22, 11.63, 7.54], [6.14, 15.47, 7.37], [8.23, 14.04, 6.96], [10.32, 12.64, 6.48], [6.16, 11.24, 6.22], [10.31, 15.05, 5.88], [6.17, 13.66, 5.57], [8.25, 12.23, 5.15], [10.32, 10.8, 4.8], [8.23, 14.63, 4.54], [10.31, 13.24, 4.07], [6.2, 11.86, 3.78], [10.33, 15.67, 3.49], [6.15, 14.28, 3.07], [8.26, 12.85, 2.73], [10.37, 11.4, 2.36], [8.25, 15.21, 2.19], [4.15, 4.71, 22.18], [6.25, 0.92, 22.01], [4.15, 2.35, 21.64], [2.05, 3.76, 21.35], [6.23, 5.16, 20.88], [2.11, 1.34, 20.61], [6.22, 2.76, 20.26], [4.15, 4.15, 19.84], [6.24, 0.34, 19.56], [4.18, 1.74, 19.19], [2.09, 3.13, 18.87], [6.24, 4.58, 18.44], [2.12, 0.71, 18.16], [6.26, 2.17, 17.76], [4.18, 3.55, 17.42], [2.11, 4.95, 17.16], [4.21, 1.15, 16.76], [2.13, 2.51, 16.41], [6.24, 3.99, 15.96], [2.13, 0.12, 15.73], [6.31, 1.58, 15.24], [4.2, 2.94, 14.97], [2.1, 4.3, 14.74], [4.22, 0.59, 14.38], [2.17, 1.94, 13.85], [6.25, 3.35, 13.47], [4.21, 4.76, 13.38], [2.07, 3.84, 12.23], [4.17, 2.39, 12.33], [6.42, 0.99, 12.54], [4.16, 4.53, 10.96], [6.17, 3.02, 10.95], [2.14, 1.87, 10.68], [4.12, 0.45, 9.92], [2.0, 4.16, 9.67], [4.11, 2.78, 9.38], [6.22, 1.46, 9.08], [2.0, 0.06, 8.69], [6.12, 3.94, 8.51], [2.04, 2.42, 8.0], [4.12, 1.06, 7.58], [2.02, 4.89, 7.2], [4.1, 3.46, 6.94], [6.19, 2.13, 6.64], [2.04, 0.66, 6.23], [6.17, 4.55, 5.99], [2.02, 3.08, 5.53], [4.13, 1.7, 5.18], [6.19, 0.31, 4.84], [4.11, 4.12, 4.56], [6.19, 2.74, 4.15], [2.07, 1.3, 3.78], [6.2, 5.14, 3.53], [2.02, 3.73, 3.06], [4.14, 2.33, 2.75], [6.24, 0.91, 2.38], [4.13, 4.69, 2.21], [10.3, 12.02, 8.8], [4.13, 6.65, 12.06]]}, "notes_on_the_results": {"doubts": ["For P as an interstitial, or on a site beside an interstitial Cu atom, at the boundary: its highest hop along [2-57] moves 5 atoms at once, by 9.2 Å in all, in a cell only 9.8 Å wide, so its barrier may depend on that width."]}, "run_times": ["search for forms and paths on the learned potential PET-MAD, 22 runs (107 to 205 atoms): 1 to 2,527 s each on 8 vCPUs (AMD EPYC, AMD EPYC 9755, Intel Xeon).", "search for forms and paths on the learned potential PET-MAD, 3 runs (203 to 205 atoms): 63 to 8,922 s each on 16 vCPUs (AMD EPYC 9755).", "force constants on the learned potential PET-MAD, from which DFT's optimiser starts, 24 runs (203 to 205 atoms): 73 to 388 s each on 8 vCPUs (AMD EPYC 9755).", "r²SCAN relaxations of forms, paths and saddles in the DFT code, 27 runs (203 to 205 atoms): 16 to 104 s each on one H100.", "r²SCAN single point, with a search for lower electronic states, in the DFT code, 24 runs (203 to 205 atoms): 51 to 66 s each on one H100.", "PBEsol stresses of the perfect crystal, for its lattice, in the DFT code (1 atoms): 4 s on 16 vCPUs (AMD EPYC).", "PBEsol single point, with a search for lower electronic states, in the DFT code, 11 runs (203 to 205 atoms): 29 to 37 s each on one H100.", "RPBE stresses of the perfect crystal, for its lattice, in the DFT code (1 atoms): 5 s on 16 vCPUs (AMD EPYC).", "RPBE single point, with a search for lower electronic states, in the DFT code, 11 runs (203 to 205 atoms): 31 to 35 s each on one H100.", "r²SCAN single point, with a search for lower electronic states, in the DFT code, 4 runs (107 to 204 atoms): 30 to 58 s each on one H200.", "PBEsol single point, with a search for lower electronic states, in the DFT code (204 atoms): 28 s on one H200.", "RPBE single point, with a search for lower electronic states, in the DFT code (204 atoms): 30 s on one H200.", "r²SCAN relaxations of forms, paths and saddles in the DFT code, 8 runs (107 to 109 atoms): 58 to 1,344 s each on 8 vCPUs (AMD EPYC).", "r²SCAN single point, with a search for lower electronic states, in the DFT code, 4 runs (108 to 109 atoms): 359 to 371 s each on 16 vCPUs (AMD EPYC).", "PBEsol single point, with a search for lower electronic states, in the DFT code, 7 runs (107 to 109 atoms): 307 to 333 s each on 8 vCPUs (AMD EPYC).", "RPBE single point, with a search for lower electronic states, in the DFT code, 7 runs (107 to 109 atoms): 325 to 412 s each on 8 vCPUs (AMD EPYC)."]}